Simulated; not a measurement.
{"formula": "RbMnH2Cl8", "space_group": "P-1", "property": "band gap", "method": {"name": "HSE06, without phonons or spin–orbit coupling", "program": "dft", "known_error": "In our tests on 44 magnetic insulators of 3d metals, HSE06 missed the measured gap, mostly an edge of absorption, by 0.7 eV on average, and was usually too wide."}, "notes": ["Those differ slightly, which adds to the error of any difference between the runs, and can by itself fail a check.", "Whether the gap is direct is judged in the zone of the magnetic cell, which is twice as large as the crystal's primitive cell and folds its bands.", "HSE06 can hold up moments and open a false gap in a compound that is really a metal, as many with one d electron or a mixed valence are.", "The remaining notes are on the crystal's structure and ground state.", "r²SCAN+U+rVV10 can choose the wrong magnetic order, or give one to a crystal that really has none."], "caution": "The crystal's structure or ground state is in some doubt; see the notes after the results.", "values": {"band_gap_eV": 1.26, "gap_type": "indirect", "least_direct_gap_eV": 1.3, "sizes_of_the_largest_moments_within_atomic_spheres_μB": {"Mn": 3.14, "Cl": 0.41}}, "structure": {"cell": {"a": 5.952, "b": 6.437, "c": 7.779, "alpha": 74.76, "beta": 85.81, "gamma": 84.84}, "sites": [["Rb", "1a", 0, 0, 0], ["Mn", "1g", 0, 0.5, 0.5], ["H", "2i", 0.3125, 0.3354, 0.1604], ["Cl", "2i", -0.0145, 0.4793, 0.211], ["Cl", "2i", 0.1662, 0.1624, 0.5749], ["Cl", "2i", 0.3401, 0.6537, 0.4316], ["Cl", "2i", 0.4634, 0.1978, 0.1115]], "relaxed_in": "r²SCAN+U+rVV10 (U = 1.7 eV on Mn)", "starting_structure": "a calculated one from the Alexandria database"}, "ground_state": {"method": "r²SCAN+U+rVV10", "program": "dft", "energy_above_hull_meV_per_atom": 90, "band_gap_eV": 0.49, "magnetic_order": "antiferromagnetic"}, "notes_on_the_results": {"notes": ["The remaining notes are on the crystal's structure and ground state.", "The crystal's relaxation moved far from the starting structure.", "The crystal's strongest bonds, judged by their lengths, formed layers before its relaxation, and now form a three-dimensional network."]}, "run_times": {"this_property": ["HSE06 single point with band energies (24 atoms, 16 k-points, bands at 7 k-points, spin-polarised): 89 s on 32 vCPUs (Intel Xeon).", "PBEsol+U single point (24 atoms, 9 k-points, spin-polarised): 15 s on 4 vCPUs (Intel Xeon).", "PBEsol+U single point, 5 runs (24 atoms, 9 k-points, spin-polarised): 13 to 17 s each on 16 vCPUs (Intel Xeon), summing to 75 s.", "PBEsol+U search for the lowest filling of the orbitals (24 atoms, 9 k-points, spin-polarised, light settings): 29 s on 4 vCPUs (Intel Xeon).", "HSE06 single point with band energies (24 atoms, 16 k-points, bands at 7 k-points, spin-polarised): 12 min on 32 vCPUs (Intel Xeon).", "Together these used 7.6 vCPU-hours."]}}